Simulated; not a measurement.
{"formula": "LaFe4Sb12", "space_group": "Im-3", "property": "a first look at the mean thermal expansion and, from orthorhombic up, each axis's", "method": {"name": "quasi-harmonic phonons in a learned potential, starting from the crystal as relaxed in r²SCAN", "program": "the learned potential PET-OMat", "settings": {"potential": "PET-OMat"}, "run_in": "PET-OMat", "by_quantity": ["bulk modulus: PET-OMat, Reuss's bound at 300 K, on a structure that the potential relaxed and DFT didn't", "Grüneisen parameter, linear thermal expansion: PET-OMat, quasi-harmonic to first order, on a structure that the potential relaxed and DFT didn't, at 300 K", "heat capacity: PET-OMat, quasi-harmonic to first order, at constant pressure, on a structure that the potential relaxed and DFT didn't, at 300 K", "mean linear thermal expansion: PET-OMat, quasi-harmonic to first order, on a structure that the potential relaxed and DFT didn't"], "in_general": "The potential, not DFT, relaxes the crystal, whose phonons are calculated with it pulled and pushed. Grüneisen's relation gives the expansion, at the volume of 0 K. A potential's phonons can change erratically with strain. Which axis expands most is often wrong. The potential gives the forces and stresses. Our own scripts relax the crystal and take its compliance and force constants by finite differences, phonopy interpolates those, and the scripts sum over the modes.", "caveats": ["This first-order formula was chosen here over the full quasi-harmonic one because it matched measured expansions better, and this crystal may have been among those compared."]}, "notes": ["Thermal expansion, quasi-harmonic to first order, in the learned potential PET-OMat, which learned PBE. The potential itself relaxed the crystal, to 22.76 Å³ per atom, and every value here is for that structure, which DFT didn't relax. The phonons are on a dense mesh, with the crystal pulled and pushed a little. It leaves out electrons, spins, defects, melting and other changes of phase, and any anharmonicity beyond the modes' shift with strain. PET-OMat takes no spins as input, and learned mostly from parallel ones."], "values": {"mean_linear_thermal_expansion_at_300_K_by_a_learned_potential_in_10⁻⁶/K": 12.4, "mean_linear_thermal_expansion_from_300_to_1000_K_by_a_learned_potential_in_10⁻⁶/K": 12.9, "mean_Grüneisen_parameter_at_300_K_by_a_learned_potential": 1.78, "thermal_pressure_coefficient_at_300_K_by_a_learned_potential_in_MPa/K": 3.07, "Reuss_bulk_modulus_at_300_K_by_a_learned_potential_in_GPa": "79.0 (and 84.4 at 0 K without vibrations)", "heat_capacity_at_constant_pressure_at_300_K_by_a_learned_potential_in_J/(K·mol_of_atoms)": 24.3, "thermal_expansion_along_a_at_300_K_by_a_learned_potential_in_10⁻⁶/K": 12.4, "thermal_expansion_along_b_at_300_K_by_a_learned_potential_in_10⁻⁶/K": 12.4, "thermal_expansion_along_c_at_300_K_by_a_learned_potential_in_10⁻⁶/K": 12.4}, "structure": {"cell": {"a": 9.173}, "sites": [["La", "2a", 0, 0, 0], ["Fe", "8c", 0.25, 0.25, 0.25], ["Sb", "24g", 0, 0.1614, 0.3364]], "relaxed_in": "r²SCAN", "starting_structure": "a calculated one from the Materials Project"}, "notes_on_the_results": {"notes": ["At 300 K the mean linear coefficient is 12.4 × 10⁻⁶/K. The mean coefficient is 8.8 at 100 K, 11.7 at 200 K, 12.7 at 400 K, 12.8 at 500 K, 12.9 at 700 K, 13.0 at 1000 K and 13.0 at 1300 K, and averages 12.9 from 300 to 1000 K. The modes and the stiffness are kept as at 0 K, so a real crystal's coefficient usually rises further when hot.", "At 300 K the coefficient is the mean Grüneisen parameter, 1.78, times the heat capacity, 1.73 J/(K cm³), over three times the bulk modulus, 82.5 GPa by Reuss's bound, all at the volume that zero-point motion gives at 0 K. The first two multiply to the thermal pressure coefficient, by which the pressure rises at fixed volume: 3.07 MPa/K.", "The lowest third of the modes, at 81 cm⁻¹ on average and with 80% of their kinetic energy on Sb, have a Grüneisen parameter of 1.45, and add 3.5 × 10⁻⁶/K to the mean coefficient. For the middle third (134 cm⁻¹, 94% on Sb) those are 1.85 and 4.4, and for the highest (220 cm⁻¹, 61% on Fe) 2.05 and 4.6.", "Zero-point motion changes the static crystal's volume by +0.43%, and warming to 300 K by a further +0.81%. That takes the bulk modulus from the static crystal's 84.4 GPa to 79.0. The heat capacity at 300 K is 23.8 J/(K·mol of atoms) at constant volume, and 24.3 at constant pressure."]}, "run_times": {"this_calculation": ["The learned potential PET-OMat, relaxation (17 atoms): 8 s on 4 vCPUs (AMD EPYC).", "The learned potential PET-OMat, relaxation, and quasi-harmonic phonons in supercells (17-atom unit cell): 76 s on 4 vCPUs (AMD EPYC).", "Together these used 5.6 vCPU-minutes."]}}